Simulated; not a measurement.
{"formula": "C17H13NO3", "space_group": "P-1", "property": "electric field gradients and quadrupole couplings", "method": {"name": "r²SCAN+rVV10", "program": "dft", "known_error": "In our tests on 74 crystals, 83 quadrupole couplings of various elements lay typically 10% from the measured ones, and within 25% four times in five, though small ones can be far off."}, "notes": ["The gradients are for atoms at rest. Vzz is the tensor's principal value of largest size. A coupling is the size of eQVzz/h, for the isotope's tabulated quadrupole moment Q (Stone, IAEA, INDC(NDS)-0833, 2021). A site's number counts its element's sites in the structure's order.", "Our tests had no ²H, and no ¹⁴N in a molecule. Where water or a CH₃, NH₃ or NH₄ group turns, a measured coupling is an average, and can be far smaller."], "caution": "The crystal's structure or ground state is in some doubt; see the notes after the results.", "structure": {"cell": {"a": 8.723, "b": 9.294, "c": 9.726, "alpha": 63.16, "beta": 66.57, "gamma": 72.13}, "sites": [["C", "2i", 0.0046, 0.2694, 0.1647], ["C", "2i", 0.0291, 0.6445, 0.2882], ["C", "2i", 0.0201, 0.1539, 0.1052], ["C", "2i", 0.0657, 0.2607, 0.6245], ["C", "2i", 0.1207, 0.4738, 0.1722], ["C", "2i", 0.1408, 0.3506, 0.1121], ["C", "2i", 0.1709, 0.1185, 0.9931], ["C", "2i", 0.2042, 0.6659, 0.1877], ["C", "2i", 0.2348, 0.2655, 0.5169], ["C", "2i", 0.2676, 0.9345, 0.3947], ["C", "2i", 0.293, 0.3129, 1.0017], ["C", "2i", 0.304, 0.154, 0.4361], ["C", "2i", 0.3071, 0.1973, 0.9423], ["C", "2i", 0.3327, 0.3811, 0.48], ["C", "2i", 0.4617, 0.1655, 0.3183], ["C", "2i", 0.4475, 0.7162, 0.7173], ["C", "2i", 0.4901, 0.39, 0.3646], ["H", "2i", 0.0006, 0.1707, 0.6381], ["H", "2i", 0.085, 0.9101, 0.852], ["H", "2i", 0.1112, 0.7012, 0.7482], ["H", "2i", 0.174, 0.8533, 0.4523], ["H", "2i", 0.1831, 0.0271, 0.9479], ["H", "2i", 0.279, 0.4655, 0.5416], ["H", "2i", 0.2763, 1.0015, 0.2671], ["H", "2i", 0.3278, 0.7054, 0.8126], ["H", "2i", 0.3898, 0.8628, 0.4079], ["H", "2i", 0.4002, 0.372, 0.9642], ["H", "2i", 0.4262, 0.1679, 0.8582], ["H", "2i", 0.4375, 0.5182, 0.6649], ["H", "2i", 0.4875, 0.9147, 0.7479], ["O", "2i", 0.2077, 0.0429, 0.479], ["O", "2i", 0.2567, 0.5524, 0.1146], ["O", "2i", 0.2967, 0.7544, 0.1615], ["N", "2i", 0.0127, 0.4785, 0.7273]], "relaxed_in": "r²SCAN+rVV10", "starting_structure": "a measured one from the Crystallography Open Database"}, "values": {"sites": {"C1": {"Vzz_1e21_V_per_m2": 3.16, "asymmetry": 0.15}, "C2": {"Vzz_1e21_V_per_m2": -1.71, "asymmetry": 0.05}, "C3": {"Vzz_1e21_V_per_m2": 2.8, "asymmetry": 0.18}, "C4": {"Vzz_1e21_V_per_m2": 3.61, "asymmetry": 0.21}, "C5": {"Vzz_1e21_V_per_m2": -3.68, "asymmetry": 0.11}, "C6": {"Vzz_1e21_V_per_m2": 2.1, "asymmetry": 0.79}, "C7": {"Vzz_1e21_V_per_m2": 3.32, "asymmetry": 0.12}, "C8": {"Vzz_1e21_V_per_m2": -3.87, "asymmetry": 0.42}, "C9": {"Vzz_1e21_V_per_m2": 1.74, "asymmetry": 0.48}, "C10": {"Vzz_1e21_V_per_m2": 4.81, "asymmetry": 0.02}, "C11": {"Vzz_1e21_V_per_m2": 3.4, "asymmetry": 0.18}, "C12": {"Vzz_1e21_V_per_m2": -3.54, "asymmetry": 0.06}, "C13": {"Vzz_1e21_V_per_m2": 3.05, "asymmetry": 0.06}, "C14": {"Vzz_1e21_V_per_m2": 3.34, "asymmetry": 0.24}, "C15": {"Vzz_1e21_V_per_m2": 1.92, "asymmetry": 0.31}, "C16": {"Vzz_1e21_V_per_m2": 3.4, "asymmetry": 0.08}, "C17": {"Vzz_1e21_V_per_m2": 2.46, "asymmetry": 0.14}, "H1": {"Vzz_1e21_V_per_m2": 2.82, "asymmetry": 0.05, "isotope": "2H", "quadrupole_coupling_size_MHz": 0.195, "highest_NQR_line_MHz": 0.148}, "H2": {"Vzz_1e21_V_per_m2": 2.91, "asymmetry": 0.06, "isotope": "2H", "quadrupole_coupling_size_MHz": 0.201, "highest_NQR_line_MHz": 0.154}, "H3": {"Vzz_1e21_V_per_m2": 2.87, "asymmetry": 0.04, "isotope": "2H", "quadrupole_coupling_size_MHz": 0.198, "highest_NQR_line_MHz": 0.151}, "H4": {"Vzz_1e21_V_per_m2": 2.8, "asymmetry": 0.08, "isotope": "2H", "quadrupole_coupling_size_MHz": 0.193, "highest_NQR_line_MHz": 0.149}, "H5": {"Vzz_1e21_V_per_m2": 2.95, "asymmetry": 0.06, "isotope": "2H", "quadrupole_coupling_size_MHz": 0.204, "highest_NQR_line_MHz": 0.156}, "H6": {"Vzz_1e21_V_per_m2": 2.8, "asymmetry": 0.05, "isotope": "2H", "quadrupole_coupling_size_MHz": 0.194, "highest_NQR_line_MHz": 0.148}, "H7": {"Vzz_1e21_V_per_m2": 2.7, "asymmetry": 0.08, "isotope": "2H", "quadrupole_coupling_size_MHz": 0.186, "highest_NQR_line_MHz": 0.143}, "H8": {"Vzz_1e21_V_per_m2": 2.9, "asymmetry": 0.06, "isotope": "2H", "quadrupole_coupling_size_MHz": 0.2, "highest_NQR_line_MHz": 0.153}, "H9": {"Vzz_1e21_V_per_m2": 2.68, "asymmetry": 0.08, "isotope": "2H", "quadrupole_coupling_size_MHz": 0.185, "highest_NQR_line_MHz": 0.143}, "H10": {"Vzz_1e21_V_per_m2": 2.83, "asymmetry": 0.04, "isotope": "2H", "quadrupole_coupling_size_MHz": 0.196, "highest_NQR_line_MHz": 0.149}, "H11": {"Vzz_1e21_V_per_m2": 2.89, "asymmetry": 0.05, "isotope": "2H", "quadrupole_coupling_size_MHz": 0.2, "highest_NQR_line_MHz": 0.153}, "H12": {"Vzz_1e21_V_per_m2": 2.89, "asymmetry": 0.07, "isotope": "2H", "quadrupole_coupling_size_MHz": 0.2, "highest_NQR_line_MHz": 0.153}, "H13": {"Vzz_1e21_V_per_m2": 2.93, "asymmetry": 0.09, "isotope": "2H", "quadrupole_coupling_size_MHz": 0.203, "highest_NQR_line_MHz": 0.157}, "O1": {"Vzz_1e21_V_per_m2": 17.1, "asymmetry": 0.59, "isotope": "17O", "quadrupole_coupling_size_MHz": 10.6, "highest_NQR_line_MHz": 3.0}, "O2": {"Vzz_1e21_V_per_m2": 12.8, "asymmetry": 0.34, "isotope": "17O", "quadrupole_coupling_size_MHz": 7.93, "highest_NQR_line_MHz": 2.33}, "O3": {"Vzz_1e21_V_per_m2": -13.8, "asymmetry": 0.06, "isotope": "17O", "quadrupole_coupling_size_MHz": 8.54, "highest_NQR_line_MHz": 2.56}, "N": {"Vzz_1e21_V_per_m2": -7.5, "asymmetry": 0.15, "Vzz_axis": "at 50° to its shortest bond (to C)", "isotope": "14N", "quadrupole_coupling_size_MHz": 3.71, "highest_NQR_line_MHz": 2.92}}}, "ground_state": {"method": "r²SCAN+rVV10", "program": "dft", "energy_above_hull_meV_per_atom": 229, "magnetic_order": "none"}, "notes_on_the_results": {"notes": ["By Löwdin's projections, N's p orbital along the axis of Vzz holds 1.57 electrons, and the two across it 1.18 each on average. These counts move charge from anions to cations, so they compare only between sites with like neighbours, and to about 0.03 electron. In our tests such counts followed large changes of a gradient, but not always those of about 10%.", "The remaining notes are on the crystal's structure and ground state.", "Its volume ends 8% smaller than in the measured structure from which it began. The calculation leaves out thermal and zero-point expansion.", "In our tests on crystals of molecules, so narrow a gap in r²SCAN+rVV10 was typically 25 to 40% narrower than HSE06's, which may itself be too narrow."]}, "run_times": {"this_property": ["r²SCAN+rVV10 single point with electric field gradients (68 atoms, 64 k-points): 38 s on 16 vCPUs (Intel Xeon).", "r²SCAN+rVV10 single point (68 atoms, 64 k-points): 41 s on 16 vCPUs (AMD EPYC).", "Together these used 21 vCPU-minutes."]}}